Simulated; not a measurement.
{"material": "amorphous La₂Hf₂O₇", "defect": "Ce in place of Hf", "method": "These results are calculated by density functional theory, in the hybrid HSE06 unless a key names another functional. The film is modelled by 6 periodic cells, with no surface, which were chosen from 8 for a low energy and a wide gap. First the learned potential PET-MAD-S 1.6 quenched them from the melt at about 80 K/ps, with springs to keep hot anions from pairing. r²SCAN then aged each by keeping whichever of over 100 local disturbances lowered it, and r²SCAN+rVV10 relaxed it to zero stress. Plain r²SCAN then relaxed its atoms once more. Each site is a random Hf atom of a cell. The film only relaxes about the defect, and isn't melted or annealed with it, so an impurity that was there during growth may be bonded otherwise. Our plane-wave PAW DFT code relaxed each charge at fixed volume and spin, first in r²SCAN (500 eV) from distorted starts and from the neighbouring charges' structures, and then in HSE06 (450 eV) from the best of those, at Γ. Spin–orbit coupling and zero-point motion are left out. Charged cells have Kumagai and Oba's correction, and vertical levels that of Gake et al., both in our own code, with the film's dielectric constants from perturbation theory in r²SCAN, at Γ in one to three of its cells.", "known_error": "In our tests, mostly on vacancies, H and main-group guests in oxides and nitrides, a site's thermodynamic level in HSE06 moved by 0.05 eV in VASP at the same structures (root mean square), by 0.2 in a cell four times as large, and by 0.2 with 60% more starts, which moved a mean of six sites by 0.1. Most hardly moved, and a few by 1 eV or more. Those starts moved HSE06's vertical levels by 0.4 eV, and formation energies in both HSE06 and r²SCAN by 0.2, apart from two sites in Si₃N₄. Where we compared them, HSE06's gaps of such cells lay from about 1.5 eV under measured ones (SiO₂ and AlN) to about 1 over (Nb₂O₅), so whether a level near an edge is in a real film's gap isn't settled.", "check_against_measurements": "In HSE06, eleven vertical levels in amorphous oxides were 0.9 eV from measured absorption, photoemission and detrapping energies (root mean square), which misses our bar of 0.6, though an absorption also has the attraction that these leave out. The error in a change was 1.2 eV, against 2.1 for predicting none. HSE06's thermodynamic levels in two silicate glasses failed against redox potentials in melts: under 80% of pairs were in order, and changes were worse than predicting none. A melt compensates each charge and these cells don't, and the errors follow the defect's charge, by about 1 eV for each unit.", "definitions": "A level is the Fermi level at which two relaxed charges are equal in energy, whatever barrier lies between them. A vertical level keeps the atoms of its first charge, and has no attraction between electron and hole. Each method's edges are its own highest filled and lowest empty levels of the same cell with nothing added. They can be tail states, and they and the film's own traps can lie on the miscoordinated atoms that a fast quench leaves. U is the level at which a charge gains an electron less that at which it loses one. It is given only at sites where every carrier is on or beside the defect, and the spin on the Ce changes in both steps with no bond between anions made or broken, so its mean needn't be the difference of the mean levels. A carrier counts as spread if under about half of it lies in a sphere of 15 atoms' volume. So small a cell can't hold a shallow, hydrogen-like state. A state with no unpaired electron is spin-restricted. Each method has its own state of each charge, which is the lowest that it found, except that one with a spread carrier has to be 0.7 eV lower to count, and one with a carrier trapped elsewhere 0.5 eV. Charges that weren't tried can be lower, as the film itself can trap further carriers. A bond is any contact within 0.45 Å of the covalent radii's sum that no third atom bridges at over 80°. Formation energies have the Fermi level at the method's own valence edge, and exchange atoms with fcc Ce and hcp Hf. They leave out what the glass itself gained, where undoing the defect shows a gain. If the Ce held all the change, its formal valence would be the charge plus 4.", "charges_tried": ["+1", "0", "−1"], "sites": 6, "levels": [{"charges": "+1/0", "above_valence_edge_in_hse06_ev": {"mean": 0.8, "standard_deviation": 0.19, "sites": 6}, "below_conduction_edge_in_hse06_ev": {"mean": 4.54, "standard_deviation": 0.24, "sites": 6}, "above_valence_edge_by_site_in_hse06_ev": [0.92, 0.7, 0.97, 0.78, 0.47, 0.93], "above_valence_edge_where_all_carriers_are_on_or_beside_the_defect_in_hse06_ev": {"mean": 0.79, "standard_deviation": 0.22, "sites": 4}, "above_valence_edge_in_r2scan_ev": {"mean": 0.19, "standard_deviation": 0.11, "sites": 6}, "notes_on_hse06": ["At 4 of the 6 sites the spin changes on the atoms beside the Ce, and hardly on the Ce itself.", "At 2 of the 6 sites a carrier lies mainly on the film's atoms beyond the defect's first neighbours at charge +1, in a trap that the film has anyway or that the defect made."]}, {"charges": "0/−1", "above_valence_edge_in_hse06_ev": {"mean": 3.24, "standard_deviation": 0.47, "sites": 6}, "below_conduction_edge_in_hse06_ev": {"mean": 2.09, "standard_deviation": 0.41, "sites": 6}, "above_valence_edge_by_site_in_hse06_ev": [3.56, 2.47, 2.92, 3.71, 3.51, 3.24], "above_valence_edge_in_r2scan_ev": {"mean": 2.8, "standard_deviation": 0.41, "sites": 6}}], "vertical_levels": [{"from_charge": "+1", "to_charge": "0", "above_valence_edge_in_hse06_ev": {"mean": 2.4, "standard_deviation": 0.19, "sites": 4}, "below_conduction_edge_in_hse06_ev": {"mean": 2.96, "standard_deviation": 0.24, "sites": 4}, "above_valence_edge_by_site_in_hse06_ev": [2.37, null, 2.65, 2.39, 2.18, null], "notes_on_hse06": ["At 2 of the 6 sites there is no value, as a carrier lay away from the defect, the orbital nearest the gap wasn't the defect's, the changed state wasn't found on it, or a calculation failed. The mean leaves such sites out."]}, {"from_charge": "0", "to_charge": "+1", "above_valence_edge_in_hse06_ev": {"mean": -0.15, "standard_deviation": 0.11, "sites": 2}, "below_conduction_edge_in_hse06_ev": {"mean": 5.47, "standard_deviation": 0.0, "sites": 2}, "above_valence_edge_by_site_in_hse06_ev": [-0.22, null, null, -0.07, null, null], "notes_on_hse06": ["At 2 of the 6 sites it lies within the valence band.", "At 4 of the 6 sites there is no value, as a carrier lay away from the defect, the orbital nearest the gap wasn't the defect's, the changed state wasn't found on it, or a calculation failed. The mean leaves such sites out."]}, {"from_charge": "0", "to_charge": "−1", "above_valence_edge_in_hse06_ev": {"mean": 4.56, "standard_deviation": 0.45, "sites": 6}, "below_conduction_edge_in_hse06_ev": {"mean": 0.77, "standard_deviation": 0.4, "sites": 6}, "above_valence_edge_by_site_in_hse06_ev": [4.83, 3.79, 4.33, 5.08, 4.78, 4.55]}, {"from_charge": "−1", "to_charge": "0", "above_valence_edge_in_hse06_ev": {"mean": 1.86, "standard_deviation": 0.41, "sites": 6}, "below_conduction_edge_in_hse06_ev": {"mean": 3.47, "standard_deviation": 0.35, "sites": 6}, "above_valence_edge_by_site_in_hse06_ev": [2.08, 1.19, 1.58, 2.32, 2.08, 1.94]}], "states_in_hse06": [{"charge": "+1", "sites_by_where_its_carriers_lie": {"on or beside the defect": 4, "some trapped elsewhere in the film": 2}, "sites_where_it_is_the_lowest_of_the_charges_tried_somewhere_in_the_gap": 6, "sites_by_unpaired_electrons": {"1": 6}, "sites_by_element_with_most_spin": {"O": 6}, "the_guests_spin_and_bonds_are_of": "the 4 of these sites with no carrier elsewhere", "spin_on_the_added_Ce_where_the_state_has_unpaired_electrons": {"mean": 0.01, "standard_deviation": 0.03, "sites": 4}, "bonds_of_the_added_Ce": {"O": {"mean_number": 6.2, "mean_length_angstrom": 2.28}}, "formation_energy_in_r2scan_ev": {"mean": 1.01, "standard_deviation": 0.12, "sites": 6}}, {"charge": "0", "sites_where_it_is_the_lowest_of_the_charges_tried_somewhere_in_the_gap": 6, "sites_by_unpaired_electrons": {"0": 6}, "bonds_of_the_added_Ce": {"O": {"mean_number": 5.8, "mean_length_angstrom": 2.23}}, "formation_energy_in_r2scan_ev": {"mean": 1.2, "standard_deviation": 0.19, "sites": 6}}, {"charge": "−1", "sites_by_where_its_carriers_lie": {"on or beside the defect": 6}, "sites_where_it_is_the_lowest_of_the_charges_tried_somewhere_in_the_gap": 6, "sites_by_unpaired_electrons": {"1": 6}, "sites_by_element_with_most_spin": {"Ce": 6}, "spin_on_the_added_Ce_where_the_state_has_unpaired_electrons": {"mean": 0.99, "standard_deviation": 0.0, "sites": 6}, "bonds_of_the_added_Ce": {"O": {"mean_number": 6.2, "mean_length_angstrom": 2.4}}, "formation_energy_in_r2scan_ev": {"mean": 4.0, "standard_deviation": 0.51, "sites": 6}}], "film": {"cells": 6, "atoms_in_a_cell": {"Hf": 20, "La": 20, "O": 70}, "atoms_of_all_its_cells_by_number_of_bonds_in_r2scan": {"Hf": {"5": 11, "6": 97, "7": 12}, "La": {"5": 4, "6": 22, "7": 49, "8": 41, "9": 4}, "O": {"2": 1, "3": 117, "4": 283, "5": 19}}, "density_in_r2scan_rvv10_g_per_cm3": 7.65, "static_dielectric_constant_in_r2scan": 21.95, "electronic_dielectric_constant_in_r2scan": 4.19, "gap_in_hse06_ev": 5.33, "gap_in_r2scan_ev": 4.24, "cells_found_to_trap_one_hole_stably_with_nothing_added_in_hse06": "6 of 6", "level_of_that_hole_above_valence_edge_in_hse06_ev": {"mean": 0.78, "standard_deviation": 0.09, "sites": 6}, "cells_found_to_trap_one_electron_stably_with_nothing_added_in_hse06": "6 of 6", "level_of_that_electron_above_valence_edge_in_hse06_ev": {"mean": 4.6, "standard_deviation": 0.2, "sites": 6}}, "run_times": ["a batch of r²SCAN relaxations in our DFT code, 72 runs (110 atoms): 16 to 6,667 s each on 16 vCPUs (AMD EPYC, Intel Xeon).", "a batch of HSE06 relaxations in our DFT code, 32 runs (110 atoms): 59 to 22,367 s each on 16 vCPUs (AMD EPYC).", "a batch of HSE06 single points in our DFT code, 6 runs (110 atoms): 1,698 to 5,456 s each on 16 vCPUs (AMD EPYC)."]}